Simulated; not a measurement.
{"formula": "NpPtPH", "space_group": "P3m1", "property": "orbital make-up of the electronic states", "method": {"name": "r²SCAN, with Löwdin's projections of the states", "program": "our DFT code", "known_error": "In our tests on 61 crystals, our DFT code and VASP agreed within 0.05 eV on a centre and 1 point on a share nine times in ten, but another choice of orbitals often changes a share by 10 to 60% of itself, and typically moves a centre by 0.1 eV, or by 0.3 for an early metal's d and 0.7 for a metal's p."}, "notes": ["Our DFT code projects the states on free atoms' orbitals, made orthogonal by Löwdin's method, and our own script averages over energy, so counts and shares are approximate.", "A shell's centre is the mean energy of the middle 80% of its filled states, over all its element's atoms, and its marks are the means around their 10% and 90% points. Its count includes its share of the bonds, so a formally empty shell has one too.", "Energies are from the Fermi level, and states are counted down to −12 eV, or −17 for Np 6d and P 3p. A shell may have gaps between its marks, so its centre is a mean and needn't be a level. Weight in a distant band can pull a mark far out, and the centre too.", "In reality the 5f states of Np are much changed by spin–orbit coupling and by correlation, which are left out, so their figures are only a rough guide.", "Densities of states are of both spins, and are converged to about 5%, except beside narrow peaks and in dips. Those at the Fermi level are averaged over about 0.1 eV, so beside a steep edge they take in its tail.", "The rest of the states lies in shells that aren't named, such as most elements' outer s, or in no orbital, as between the atoms. Most metals' empty p shells aren't projected on, so their neighbours' counts and shares take in part of that weight.", "The d shell of Np is wide enough to take in part of the neighbours' states, so its weight in the filled states and at the Fermi level can be too high.", "These states are calculated without spin–orbit coupling, which would split Pt 5d.", "The remaining notes are on the crystal's structure and ground state.", "A partly filled 5f shell has several states in r²SCAN, and a calculation can end in one that is up to 0.1 eV per atom above the lowest, with another gap and another ranking of the magnetic orders. In our tests, r²SCAN's volumes for metals with moments on uranium, plutonium or americium ran from 6% too small to 15% too large.", "The ground state's moments on neptunium are the spins alone, without the orbital moments that spin–orbit coupling brings. The real moments on neptunium, and their order, may be quite different, and in many such metals they vanish.", "DFT can miss strong correlation in the 5f bands of neptunium, so the real states at the Fermi level may be quite different.", "r²SCAN can give a metal moments that are too large, or that the real one lacks, and can choose the wrong order."], "values": {"filled_shells": {"Np 6d": {"electrons_per_atom": 2.3, "centre_eV": null, "lower_mark_eV": null, "upper_mark_eV": -0.8}, "Np 5f": {"electrons_per_atom": 4.2, "centre_eV": -0.74, "lower_mark_eV": -2.1, "upper_mark_eV": -0.3}, "Pt 5d": {"electrons_per_atom": 8.8, "centre_eV": -4.31, "lower_mark_eV": -6.6, "upper_mark_eV": -1.8}, "P 3p": {"electrons_per_atom": 3.6, "centre_eV": -3.85, "lower_mark_eV": -6.5, "upper_mark_eV": -1.1}, "H 1s": {"electrons_per_atom": 1.0, "centre_eV": -6.47, "lower_mark_eV": -8.2, "upper_mark_eV": -1.9}}, "states_at_the_fermi_level_per_eV_per_atom": 0.29, "mean_states_per_eV_per_atom_in_ranges_from_the_fermi_level": {"−1.5 to 0 eV": 0.93, "−0.3 to 0 eV": 0.43, "0 to 0.3 eV": 0.25, "0 to 1.5 eV": 0.49}, "shares_at_the_fermi_level_percent": {"Np 5f": 41, "Np 6d": 20, "Pt 5d": 16, "P 3p": 12, "H 1s": 4, "the rest": 6}, "states_at_the_fermi_level_per_eV_per_atom_of_its_element": {"Np 6d": 0.24, "Np 5f": 0.48, "Pt 5d": 0.19, "P 3p": 0.15, "H 1s": 0.049}}, "structure": {"cell": {"a": 4.22, "c": 3.955}, "sites": [["Np", "1a", 0, 0, 0], ["Pt", "1b", "1/3", "2/3", 0.4864], ["P", "1c", "2/3", "1/3", 0.5462], ["H", "1b", "1/3", "2/3", 0.0247]], "relaxed_in": "r²SCAN", "starting_structure": "a calculated one from the Alexandria database"}, "ground_state": {"method": "r²SCAN", "program": "our DFT code", "energy_above_hull_meV_per_atom": 0, "magnetic_order": "ferromagnetic"}, "notes_on_the_results": {"notes": ["Part of Np 6d lies far down, among the s bands, which pull its lower mark down to −9.7 eV, and can pull its centre too, which comes out at −3.99 eV, so neither is given as a value.", "Within 1.5 eV of the Fermi level the density of states, per eV and atom and averaged over about 0.1 eV, is highest (2.22) at +1.45 eV. Within 1.5 eV of the Fermi level it is lowest (0.12) at +0.95 eV.", "The remaining notes are on the crystal's structure and ground state.", "Spin–orbit coupling takes the ground state's density of states at the Fermi level from 0.29 to 0.36 per eV per atom."]}, "run_times": {"this_property": ["Our DFT code, r²SCAN single point with density of states (4 atoms, 900 k-points, 5,508-point k-mesh for the density of states, spin-polarised): 27 s on 16 vCPUs (Intel Xeon)."]}}